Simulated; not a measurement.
{"formula": "Cs2NiCrS4", "space_group": "Fddd", "property": "refractive index and optical absorption", "method": {"name": "r²SCAN+rVV10 by independent particles, moved to HSE06's gap, without excitons, local fields, phonons or spin–orbit coupling", "program": "dft", "known_error": "We have no test on magnets, and in our tests on 54 other crystals with direct gaps over 1.2 eV, it missed the refractive index measured below the gap by 3% on average."}, "notes": ["HSE06 can open a false gap in a magnetic chalcogenide, pnictide or intermetallic compound of V, Cr, Fe, Co or Ni that is really a metal, or make a real gap far too wide: in one of our tests three times the measured one.", "The onsets share the error of HSE06's gap. In our tests on 44 magnetic insulators of 3d metals, HSE06 missed the measured gap, mostly an edge of absorption, by 0.7 eV on average, and was usually too wide.", "Coordinates of k are in the reciprocal axes of the conventional cell.", "The remaining notes are on the crystal's structure and ground state.", "r²SCAN's large moments can open a gap in a chalcogenide or pnictide of Fe, Co or Ni that is really a metal, as FeSe is, though a real gap may also be over twice as wide.", "r²SCAN+rVV10 can choose the wrong magnetic order, or give one to a crystal that really has none."], "caution": "Some of these results are doubtful; see the notes after them.", "structure": {"origin_choice": 2, "cell": {"a": 5.221, "b": 13.986, "c": 23.861}, "sites": [["Cs", "16g", 0.125, 0.125, 0.4469], ["Ni", "8a", 0.125, 0.125, 0.125], ["Cr", "8b", 0.125, 0.125, 0.625], ["S", "32h", 0.1139, 0.2876, 0.9258]], "relaxed_in": "r²SCAN+rVV10", "starting_structure": "a calculated one from the Alexandria database"}, "values": {"refractive_index_at_long_wavelengths": 2.54, "electronic_permittivity": 6.55, "refractive_index_at_589_nm": 2.85, "refractive_index_at_589_nm_by_polarisation": {"along a": 4.34, "along b": 2.05, "along c": 2.16}, "birefringence_at_long_wavelengths": 0.757, "birefringence_at_589_nm": 2.285, "abbe_number": null, "onset_of_direct_absorption_at_1_per_μm_eV": 1.18, "onset_above_band_gap_eV": 0.26, "onset_of_direct_absorption_at_10_per_μm_eV": 1.87, "direct_absorption_at_589_nm_per_μm": 7.8, "efficiency_of_an_ideal_solar_cell_0.5_μm_thick_by_direct_absorption_percent": 23.0}, "ground_state": {"method": "r²SCAN+rVV10", "program": "dft", "energy_above_hull_meV_per_atom": 40, "magnetic_order": "ferrimagnetic", "kind_of_order_is_decided_in_this_method": false}, "notes_on_the_results": {"notes": ["Every transition is moved up by 0.78 eV, which makes the least direct gap 1.16 eV, as in HSE06. The band gap in HSE06 is 0.91 eV, and without phonons nothing is absorbed between the two.", "The transition across r²SCAN+rVV10's least direct gap, at a point near k = (0.5, 0.02, 0.04), is forbidden or nearly so: its Kane energy 2|p|²/m is under 0.01 eV. The first transition at that point whose mean Kane energy is 1 eV or more lies 2.65 eV higher.", "Some polarisation reaches 1 per μm at 1.17 eV, and at 1.32 eV all of them do, a spread of 0.16 eV. By axis, it is first reached at 1.32 eV along a, 1.17 eV along b and 1.17 eV along c.", "Up to 8 eV, the mean ε₂, smoothed by 0.1 eV, has peaks of 6.6 at 2.8 eV, 4.4 at 3.3 eV, 3.9 at 3.9 eV and 6.0 at 5.8 eV.", "Light of 589 nm lies above the direct gap, so the index there is the real part of a complex one, which we haven't tested and which can change fast with the wavelength. The mean index doesn't rise from 656 nm to 486, where it is 2.95 and 2.66, so it has no Abbe number.", "The mean indices, the absorption, its onsets and the efficiency are from n and k averaged over the three principal polarisations, whose permittivities are the eigenvalues of the complex tensor. The electronic permittivity is the mean of those eigenvalues in the static limit, and so needn't be the mean index squared. At 589 nm the three polarisations have indices of 2.05, 2.16 and 4.34, and coefficients 4πk/λ of 6.5, 2.8 and 14 per μm. Where the polarisations differ much, a real film or powder can be far from their mean, depending on its grains' size and orientation.", "Sunlight (AM1.5G) offers 52.1 mA/cm² above the band gap of 0.91 eV, of which a film 500 nm thick on a mirror, with no reflection at its front, absorbs 40.3 by direct transitions. With only the radiative loss of a perfect absorber with that gap, a film's efficiency would be 23.0%. That is as uncertain as the absorption near the edge.", "The shift exceeds the gap that it corrects, so the strength of the absorption near the edge is uncertain. Where that absorption is strong, the index is uncertain too, even at long wavelengths. In a magnet one shift for all transitions is crude, and those within an ion's own shell, which colour many such crystals, are missing."]}, "run_times": {"this_property": ["HSE06 single point with band energies (16 atoms, 24 k-points, bands at 3 k-points, spin-polarised): 2.0 min on 16 vCPUs (Intel Xeon).", "HSE06 single point with band energies (16 atoms, 24 k-points, bands at 3 k-points, spin-polarised): 64 s on 32 vCPUs (Intel Xeon).", "PBEsol+U single point, 4 runs (16 atoms, 9 k-points, spin-polarised): 10 to 41 s each on 4 vCPUs (Intel Xeon), summing to 1.7 min.", "PBEsol+U search for the lowest filling of the orbitals (16 atoms, 9 k-points, spin-polarised, light settings): 3.1 min on 4 vCPUs (Intel Xeon).", "r²SCAN+rVV10 single point with independent-particle optics (16 atoms, 160 k-points, 80-point k-mesh for the optics, 172 bands, k·p interpolation between the k-points, spin-polarised): 1.8 min on 16 vCPUs (Intel Xeon).", "r²SCAN+rVV10 single point with independent-particle optics (16 atoms, 160 k-points, 1 k-point for the optics, 41 empty bands, spin-polarised): 1.9 min on 16 vCPUs (Intel Xeon).", "Together these used 2.4 vCPU-hours."]}}